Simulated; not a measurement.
{"formula": "Ca2YbRuO6", "space_group": "P2_1/c", "property": "a calculation that gave no result", "of": {"calculation": "harmonic phonons", "settings": {"functional": "r2SCAN", "listed": true}}, "method": {"name": "harmonic phonons, for the crystal as relaxed in r²SCAN", "program": "dft"}, "notes": ["The remaining notes are on the crystal's structure and ground state.", "r²SCAN binds trivalent Yb too weakly, by about 0.6 eV for each Yb atom beyond its usual error, and divalent YbCl₂ by 0.4, in our tests against measurement. It also puts Yb's filled 4f levels too high, which narrows the gap of a compound of divalent Yb or closes it.", "Beside the open 4f shell of trivalent Ce, Eu or Yb, the gap in r²SCAN usually opens at the 4f levels, and was 4 to 8 times too narrow in our tests on five oxides.", "With spin–orbit coupling a gap in r²SCAN is usually too narrow, so it needn't be nearer the real one than the gap without.", "The magnetic orders were compared without spin–orbit coupling, which is strong on Ru, and can change which is lowest.", "r²SCAN can choose the wrong magnetic order, or give one to a crystal that really has none."], "structure": {"cell": {"a": 5.507, "b": 5.728, "c": 9.623, "beta": 124.75}, "sites": [["Ca", "4e", 0.264, 0.0568, 0.7486], ["Yb", "2a", 0, 0, 0], ["Ru", "2d", 0.5, 0, 0.5], ["O", "4e", 0.1602, 0.0397, 0.2658], ["O", "4e", 0.2653, 0.6872, 0.052], ["O", "4e", 0.3762, 0.2165, 0.0582]], "relaxed_in": "r²SCAN", "starting_structure": "a calculated one from the Open Quantum Materials Database"}, "ground_state": {"method": "r²SCAN", "program": "dft", "energy_above_hull_meV_per_atom": 0, "magnetic_order": "antiferromagnetic"}, "notes_on_the_results": {"notes": ["It was stopped before it finished."]}, "run_times": {"this_calculation": ["r²SCAN single point, with its SCF unconverged, 216 runs (spin-polarised): from 11 min (20 atoms, 256 k-points) to 87 min (40 atoms, 128 k-points) on 16 vCPUs, summing to 158 h.", "r²SCAN single point, 12 runs (spin-polarised): from 5.1 min (20 atoms, 256 k-points) to 32 min (40 atoms, 128 k-points) on 16 vCPUs (AMD EPYC), summing to 2.6 h.", "r²SCAN single point, 73 runs (spin-polarised): from 8.2 min (20 atoms, 256 k-points) to 73 min (40 atoms, 128 k-points) on 32 vCPUs, summing to 30 h.", "PBEsol+U single point, 2 runs (20 atoms, 36 k-points, spin-polarised): 33 s to 2.7 min each on 4 vCPUs (AMD EPYC).", "PBEsol+U search for the lowest filling of the orbitals (20 atoms, 12 k-points, spin-polarised, light settings): 3.7 min on 4 vCPUs (AMD EPYC).", "Together these used 3534 vCPU-hours."]}}